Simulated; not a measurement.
{"formula": "YFeF6", "space_group": "R-3", "property": "band gap", "method": {"name": "HSE06, without phonons or spin–orbit coupling", "program": "dft", "known_error": "In our tests on 44 magnetic insulators of 3d metals, HSE06 missed the measured gap, mostly an edge of absorption, by 0.7 eV on average, and was usually too wide."}, "notes": ["Whether the gap is direct is judged in the zone of the magnetic cell, which is twice as large as the crystal's primitive cell and folds its bands.", "Excitations within a partly filled d shell can absorb light far below this gap.", "The remaining notes are on the crystal's structure and ground state.", "r²SCAN+U can choose the wrong magnetic order, or give one to a crystal that really has none."], "values": {"band_gap_eV": 5.61, "gap_type": "direct", "least_direct_gap_eV": 5.61, "sizes_of_the_largest_moments_within_atomic_spheres_μB": {"Fe": 4.15}}, "structure": {"cell": {"a": 5.543, "c": 14.29}, "sites": [["Y", "3a", 0, 0, 0], ["Fe", "3b", 0, 0, 0.5], ["F", "18f", 0.0215, 0.4204, 0.2452]], "relaxed_in": "r²SCAN+U (U = 2.5 eV on Fe)", "starting_structure": "a calculated one, made by putting other elements into a structure from the Materials Project or the Crystallography Open Database and relaxing it with the learned potential PET-OMat"}, "ground_state": {"method": "r²SCAN+U", "program": "dft", "energy_above_hull_meV_per_atom": 57, "band_gap_eV": 4.26, "magnetic_order": "antiferromagnetic"}, "run_times": {"this_property": ["HSE06 single point with band energies (16 atoms, 25 k-points, bands at 3 k-points, spin-polarised): 30 s on 16 vCPUs (AMD EPYC)."]}}